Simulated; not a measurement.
{"formula": "Li2U3O7(PO4)2", "space_group": "I4_1/amd", "property": "effective masses", "method": {"name": "r²SCAN without spin–orbit coupling or phonons, as the bare bands' conductivity masses, averaged over each edge's carriers at 300 K", "program": "The DFT code and BoltzTraP2 26.3.1"}, "notes": ["A carrier's mass is the harmonic mean over directions.", "The distance to the next band is the least at one k-point, among the states within 0.1 eV of the edge.", "A density-of-states mass gives the effective density of states at 300 K, and can lie under the conductivity mass where a band isn't parabolic.", "Values are capped at 50 mₑ. A heavier mass is only rough, and the interpolation's noise can make it far too light.", "In reality an actinide's 5f bands are much changed by spin–orbit coupling and by correlation, which are left out, so the figures for any edge that is made of them are only a rough guide.", "Coordinates of k are in the reciprocal axes of the conventional cell.", "The remaining notes are on the crystal's structure and ground state.", "Where empty 5f levels set the gap, that in r²SCAN can be far narrower than a hybrid functional's, and we haven't tested it against measurement.", "With spin–orbit coupling a gap in r²SCAN is usually too narrow, so it needn't be nearer the real one than the gap without."], "caution": "Some of these results are doubtful; see the notes after them.", "structure": {"origin_choice": 2, "cell": {"a": 7.146, "c": 25.244}, "sites": [["Li", "8e", 0, 0.25, 0.0605], ["U", "4a", 0, 0.75, 0.125], ["U", "8e", 0, 0.25, 0.2913], ["P", "8e", 0, 0.25, 0.1634], ["O", "4b", 0, 0.25, 0.375], ["O", "8e", 0, 0.25, 0.8049], ["O", "16h", 0, 0.0016, 0.7116], ["O", "16h", 0, 0.0788, 0.1266], ["O", "16h", 0, 0.0823, 0.5481]], "relaxed_in": "r²SCAN", "starting_structure": "a measured one from the Crystallography Open Database"}, "values": {"electron_mass_mₑ": "over 50", "electron_masses_by_direction_mₑ": {"in the ab plane": "over 50", "along c": "over 50"}, "electron_density_of_states_mass_mₑ": 38, "effective_density_of_conduction_states_at_300_K_per_cm3": 5.9e+21, "conduction_bottom_at": "zone-boundary point k = (0.5, 0.5, 0.5)", "distance_to_the_next_conduction_band_eV": 0.0, "hole_mass_mₑ": 17, "hole_masses_by_direction_mₑ": {"in the ab plane": 14, "along c": 33}, "hole_density_of_states_mass_mₑ": 17, "effective_density_of_valence_states_at_300_K_per_cm3": 1.7e+21, "valence_top_at": "near k = (0.33, 0.33, 0)", "distance_to_the_next_valence_band_eV": 0.0}, "ground_state": {"method": "r²SCAN", "program": "dft", "energy_above_hull_meV_per_atom": 0, "magnetic_order": "none"}, "notes_on_the_results": {"notes": ["The conduction band comes within 0.02 eV of its bottom at a point near k = (0.33, 0.33, 0) too.", "Electrons, whose edge lies at the zone-boundary point k = (0.5, 0.5, 0.5): 1800 mₑ in the ab plane and 2400 along c, with a harmonic mean of 2000. Their band comes within 0.02 eV of that edge at a point near k = (0.33, 0.33, 0), where the gap counts as direct. Their density-of-states mass, with all bands and valleys, is 38.0 mₑ. Two bands meet at the edge, to within 5 meV.", "HSE06 puts the conduction bottom at Γ, so the electrons' masses may differ from these.", "HSE06 puts the valence top at zone-boundary point k = (0.5, 0.5, 0.5), so the holes' masses may differ from these.", "The interpolation failed our checks on a uniform k-mesh of 100 points, so these masses are from one of 243, with any finer points near the band edges.", "A check of the slopes at some points suggests that the interpolation makes the electrons about 11% too heavy.", "The remaining notes are on the crystal's structure and ground state.", "The ground state's band edges weren't searched for again with spin–orbit coupling, so its gap with that may be too wide."], "on_the_method": {"known_error": "We have no test on bands as narrow as its electrons' and holes', whose masses depend strongly on the functional, and whose real carriers often hop as small polarons."}}, "run_times": {"this_property": ["r²SCAN single point with band energies, 10 runs (44 atoms, 25 k-points): from 14 s (bands at 18 k-points) to 1.8 min (bands at 178 k-points) on 16 vCPUs, summing to 10 min.", "r²SCAN single point with band energies, 2 runs (44 atoms, 25 k-points, bands at 2 k-points): 24 to 34 s each on 4 vCPUs (AMD EPYC).", "BoltzTraP2, band interpolation and Boltzmann transport, 2 runs (44 atoms, 29 bands): 5 s (291 irreducible k-points) and 7 s (107 irreducible k-points) on 4 vCPUs (AMD EPYC).", "Together these used 2.7 vCPU-hours."]}}